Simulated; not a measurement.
{"material": "VIr on Si(110)", "family": "metallic compounds on silicon and germanium", "design": {"semiconductor": "Si", "face": "(110)", "contact": "VIr"}, "name": "VIr on Si(110)", "semiconductor": "Si", "semiconductor_face": "(110)", "contact": "VIr", "contact_structure": "relaxed from COD 2310206", "contact_space_group": "Cmmm", "spin": "none, so any magnetic order is left out", "terminating_element": null, "segregated_element": null, "method": "Periodic cells of alternating semiconductor and contact, each with two interfaces and its own orientation of the contact, which takes the strain. The learned potential PET-MAD chose each cell's endings and arrangement. Our DFT code then relaxed all but the semiconductor's middle in r²SCAN (PAW, 480 eV). A barrier joins r²SCAN's Fermi level to the bulk's HSE06 band edges through the electrostatic potential in that middle, with spin–orbit coupling in the valence edge. It and the interface energy are means of the cell's two interfaces. The interface energy is against the bulk semiconductor and the strained contact, whose strain energy is the learned potential's, at the chemical potentials given, which are in the middle of any range that is left free, and against the pure element for any added atoms. That with no reservoir has each cell at the potentials that favour it least, of those that the two crystals allow. A relaxation has settled once its forces are under 0.12 eV/Å and the next step promises under 0.03 eV, or once they are under 0.35 eV/Å and two steps have gained under 0.03 eV.", "check_against_measurements": {"summary": "This method failed its comparison with measurements on such contacts. Against published barriers of 12 compound contacts on Si and Ge, half of them sputtered nitrides and most with one reading, it was 0.30 eV off (root mean square). The difference between two contacts was 0.36 eV off, which is worse than the 0.26 eV of predicting none, and had the right sign in only 7 of 18 pairs that differ by 0.2 eV or more. Three of the nitrides, including the worst miss, had an amorphous layer at the interface, which the calculation lacks, but it fails without them too. SiGe and interface energies are unchecked. So these values are this method's, and aren't known to be a real contact's.", "properties": {}}, "notes": ["every interface is clean and at 0 K; the search lets the outer 3 to 4 Å of each crystal mix, which for a reactive metal can take up most or all of the contact, as that may be only 11 Å thick", "the search is short and can miss the lowest arrangement, and the barriers have no image lowering or band bending", "the k-mesh is shifted to leave out the zone's centre, so states at a band's very edge aren't sampled; a negative barrier means that the Fermi level lies in the band, and its size is rough", "VASP supplied the band edges' small steps from the k-mesh to the true extrema, and the spin–orbit shift"], "caution": "Some of these results are doubtful; see the notes after them.", "electron_barrier_eV": 0.67, "hole_barrier_eV": 0.45, "hse06_band_gap_eV": 1.12, "interface_energy_J_per_m2": 0.32, "interface_energy_with_no_reservoir_J_per_m2": 0.97, "values_are": "means over the cells", "cells_without_a_result": 0, "barrier_standard_error_eV": 0.1, "barrier_standard_error_is": "from the 0.14 eV by which such a contact's cells usually scatter", "chemical_potentials_against_the_elements_eV": {"Si": 0.0, "V": -0.61, "Ir": -0.61}, "cells": [{"contact_face": "(010)", "contact_strains_percent": [0.4, -3.2], "area_angstrom2": 62.8, "formula": "Ir41Si78V32", "electron_barrier_eV": 0.75, "hole_barrier_eV": 0.37, "interface_energy_J_per_m2": 0.36, "rough_electron_barriers_at_the_semiconductors_upper_and_lower_faces_from_the_field_in_its_middle_eV": [0.92, 0.58], "k_mesh": [6, 2, 1], "largest_force_eV_per_angstrom": 0.061, "relaxation_settled": true, "thickest_mixed_layer_angstrom": 1.3, "contact_atoms": 73, "contact_atoms_over_3.6_angstrom_from_the_semiconductors": 46, "structure_from_the_learned_potential": {"lattice_angstrom": [[0.0, 5.44, 0.0], [-11.539, 0.0, 0.0], [0.402, -0.026, 40.53]], "species": ["V", "V", "V", "V", "V", "V", "V", "V", "Ir", "Ir", "Ir", "Ir", "Ir", "Ir", "Ir", "Ir", "Si", "Si", "Si", "Si", "Si", "Si", "Si", "Si", "Si", "Si", "Si", "Si", "Si", "Si", "Si", "Si", "Si", "Si", "Si", "Si", "Si", "Si", "Si", "Si", "Si", "Si", "Si", "Si", "Si", "Si", "Si", "Si", "Si", "Si", "Si", "Si", "Si", "Si", "Si", "Si", "Si", "Si", "Si", "Si", "Si", "Si", "Si", "Si", "Si", "Si", "Si", "Si", "Si", "Si", "Si", "Si", "Si", "Si", "Si", "Si", "Si", "Si", "Si", "Si", "Si", "Si", "Si", "Si", "Si", "Si", "Si", "Si", "Ir", "Si", "Si", "Si", "Si", "Si", "Si", "Ir", "Ir", "Ir", "Ir", "Ir", "Ir", "Ir", "Ir", "V", "V", "V", "V", "V", "V", "V", "V", "Ir", "Ir", "Ir", "Ir", "Ir", "Ir", "Ir", "Ir", "V", "V", "V", "V", "V", "V", "V", "V", "Ir", "Ir", "Ir", "Ir", "Ir", "Ir", "Ir", "Ir", "V", "V", "V", "V", "V", "V", "V", "V", "Ir", "Ir", "Ir", "Ir", "Ir", "Ir", "Ir", "Ir"], "cartesian_positions_angstrom": [[-9.752, 2.047, -15.02], [-3.983, 4.774, -15.018], [-6.465, 2.06, -14.984], [-0.696, 4.764, -14.986], [-6.417, 4.764, -14.978], [-0.648, 2.059, -14.98], [-9.748, 4.756, -14.955], [-3.979, 2.065, -14.952], [-8.092, 0.696, -13.395], [-2.323, 0.687, -13.398], [-8.105, 3.404, -13.343], [-2.334, 3.418, -13.341], [-10.994, 0.688, -13.126], [-5.225, 0.69, -13.127], [-10.996, 3.381, -13.07], [-5.226, 3.436, -13.066], [-9.434, 2.036, -11.831], [-3.664, 4.784, -11.832], [-6.915, 4.764, -11.801], [-1.145, 2.054, -11.802], [-6.645, 2.06, -11.771], [-0.874, 4.755, -11.772], [-9.583, 1.179, -9.648], [-3.814, 0.198, -9.647], [-5.874, 1.426, -9.572], [-0.104, 5.393, -9.572], [-1.836, 1.509, -9.571], [-7.605, 5.31, -9.569], [-9.612, 2.634, -7.743], [-3.842, 4.181, -7.742], [-5.74, 2.773, -7.671], [-11.509, 4.043, -7.673], [-1.934, 2.81, -7.656], [-7.703, 4.005, -7.658], [-1.923, 1.371, -5.779], [-9.612, 1.353, -5.77], [-5.761, 1.365, -5.775], [0.009, 0.002, -5.771], [-7.694, -0.004, -5.775], [-3.844, 0.016, -5.765], [0.0, 4.08, -3.846], [-7.693, 4.08, -3.846], [-3.846, 4.08, -3.846], [-9.616, 2.72, -3.846], [-5.77, 2.72, -3.846], [-1.923, 2.72, -3.846], [-9.616, 1.36, -1.923], [-5.77, 1.36, -1.923], [-1.923, 1.36, -1.923], [-7.693, 0.0, -1.923], [-3.846, 0.0, -1.923], [0.0, 0.0, -1.923], [-7.693, 4.08, 0.0], [-3.846, 4.08, 0.0], [0.0, 4.08, 0.0], [-5.77, 2.72, 0.0], [-1.923, 2.72, 0.0], [-9.616, 2.72, 0.0], [-5.77, 1.36, 1.923], [-1.923, 1.36, 1.923], [-9.616, 1.36, 1.923], [-3.846, 0.0, 1.923], [0.0, 0.0, 1.923], [-7.693, 0.0, 1.923], [-3.846, 4.08, 3.846], [0.0, 4.08, 3.846], [-7.693, 4.08, 3.846], [-1.923, 2.72, 3.846], [-9.616, 2.72, 3.846], [-5.77, 2.72, 3.846], [-1.897, 1.354, 5.762], [-9.632, 1.384, 5.833], [-5.793, 1.324, 5.721], [0.007, -0.036, 5.84], [-7.728, -0.004, 5.767], [-3.831, 0.025, 5.727], [-3.856, 4.04, 7.574], [-5.775, 2.74, 7.571], [-7.677, 4.119, 7.717], [-1.952, 2.664, 7.717], [-9.61, 2.73, 7.83], [-11.558, 4.053, 7.834], [-4.013, 5.235, 9.56], [-5.62, 1.548, 9.56], [-7.605, 0.166, 9.564], [-2.027, 1.179, 9.567], [-9.616, 1.372, 9.807], [-11.551, 5.416, 9.811], [-4.816, 3.391, 11.013], [-6.921, 4.563, 11.529], [-2.715, 2.213, 11.534], [-9.408, 2.017, 12.138], [-0.212, 4.758, 12.142], [-6.039, 1.94, 12.334], [-3.58, 4.832, 12.335], [-7.698, 0.608, 13.341], [-1.927, 0.726, 13.342], [-1.867, 3.425, 13.407], [-7.754, 3.349, 13.41], [-10.58, 3.387, 13.733], [-10.578, 0.669, 13.764], [-4.811, 3.387, 13.902], [-4.811, 0.667, 13.943], [-8.969, 4.736, 15.272], [-0.653, 2.038, 15.272], [-0.674, 4.772, 15.312], [-6.555, 2.011, 15.313], [-8.949, 2.005, 15.317], [-3.07, 4.76, 15.315], [-6.501, 4.735, 15.318], [-3.121, 2.037, 15.318], [-10.581, 3.387, 16.823], [-4.811, 3.386, 16.789], [-10.581, 0.667, 16.836], [-4.811, 0.667, 16.817], [-7.708, 3.384, 17.241], [-1.913, 3.389, 17.24], [-7.706, 0.657, 17.242], [-1.914, 0.676, 17.242], [-9.383, 2.025, 18.74], [-3.612, 2.033, 18.716], [-9.384, 4.742, 18.741], [-3.612, 4.745, 18.711], [-6.01, 2.027, 18.714], [-0.239, 2.03, 18.743], [-6.009, 4.74, 18.719], [-0.239, 4.747, 18.742], [-7.693, 3.384, 20.21], [-1.931, 3.388, 20.21], [-7.692, 0.665, 20.207], [-1.933, 0.668, 20.207], [-4.81, 3.386, 20.646], [-10.579, 3.386, 20.665], [-4.81, 0.667, 20.645], [-10.579, 0.665, 20.666], [-6.496, 2.024, 22.128], [-0.731, 2.024, 22.132], [-6.492, 4.747, 22.129], [-0.735, 4.747, 22.131], [-3.127, 2.026, 22.131], [-8.889, 2.022, 22.137], [-3.129, 4.749, 22.134], [-8.888, 4.745, 22.134], [-4.812, 3.384, 23.624], [-10.582, 3.387, 23.622], [-4.812, 0.672, 23.63], [-10.582, 0.66, 23.629], [-1.927, 3.383, 24.05], [-7.694, 3.386, 24.051], [-1.927, 0.673, 24.058], [-7.694, 0.657, 24.058]]}, "structure_relaxed_in_r2scan": {"lattice_angstrom": [[0.0, 5.44, 0.0], [-11.539, 0.0, 0.0], [0.408, -0.017, 40.46]], "species": ["V", "V", "V", "V", "V", "V", "V", "V", "Ir", "Ir", "Ir", "Ir", "Ir", "Ir", "Ir", "Ir", "Si", "Si", "Si", "Si", "Si", "Si", "Si", "Si", "Si", "Si", "Si", "Si", "Si", "Si", "Si", "Si", "Si", "Si", "Si", "Si", "Si", "Si", "Si", "Si", "Si", "Si", "Si", "Si", "Si", "Si", "Si", "Si", "Si", "Si", "Si", "Si", "Si", "Si", "Si", "Si", "Si", "Si", "Si", "Si", "Si", "Si", "Si", "Si", "Si", "Si", "Si", "Si", "Si", "Si", "Si", "Si", "Si", "Si", "Si", "Si", "Si", "Si", "Si", "Si", "Si", "Si", "Si", "Si", "Si", "Si", "Si", "Si", "Ir", "Si", "Si", "Si", "Si", "Si", "Si", "Ir", "Ir", "Ir", "Ir", "Ir", "Ir", "Ir", "Ir", "V", "V", "V", "V", "V", "V", "V", "V", "Ir", "Ir", "Ir", "Ir", "Ir", "Ir", "Ir", "Ir", "V", "V", "V", "V", "V", "V", "V", "V", "Ir", "Ir", "Ir", "Ir", "Ir", "Ir", "Ir", "Ir", "V", "V", "V", "V", "V", "V", "V", "V", "Ir", "Ir", "Ir", "Ir", "Ir", "Ir", "Ir", "Ir"], "cartesian_positions_angstrom": [[-9.766, 2.043, -14.995], [-3.998, 4.77, -14.993], [-6.442, 2.055, -14.961], [-0.673, 4.76, -14.962], [-6.393, 4.767, -14.958], [-0.624, 2.047, -14.959], [-9.778, 4.753, -14.917], [-4.012, 2.061, -14.916], [-8.084, 0.693, -13.354], [-2.314, 0.681, -13.356], [-8.107, 3.398, -13.349], [-2.337, 3.416, -13.349], [-10.992, 0.689, -13.077], [-5.223, 0.685, -13.076], [-11.005, 3.367, -13.031], [-5.236, 3.446, -13.03], [-9.41, 2.041, -11.826], [-3.639, 4.772, -11.826], [-6.987, 4.737, -11.771], [-1.217, 2.076, -11.771], [-6.654, 2.065, -11.765], [-0.884, 4.748, -11.766], [-9.58, 1.189, -9.647], [-3.81, 0.18, -9.646], [-5.886, 1.399, -9.58], [-0.117, 5.41, -9.579], [-1.855, 1.517, -9.547], [-7.624, 5.292, -9.546], [-9.62, 2.623, -7.736], [-3.851, 4.183, -7.737], [-5.736, 2.758, -7.68], [-11.506, 4.048, -7.681], [-1.935, 2.821, -7.645], [-7.704, 3.985, -7.645], [-1.927, 1.371, -5.778], [-9.617, 1.348, -5.764], [-5.761, 1.363, -5.777], [0.008, 0.001, -5.775], [-7.696, -0.008, -5.777], [-3.848, 0.014, -5.764], [0.0, 4.08, -3.846], [-7.693, 4.08, -3.846], [-3.846, 4.08, -3.846], [-9.616, 2.72, -3.846], [-5.77, 2.72, -3.846], [-1.923, 2.72, -3.846], [-9.616, 1.36, -1.923], [-5.77, 1.36, -1.923], [-1.923, 1.36, -1.923], [-7.693, 0.0, -1.923], [-3.846, 0.0, -1.923], [0.0, 0.0, -1.923], [-7.693, 4.08, 0.0], [-3.846, 4.08, 0.0], [0.0, 4.08, 0.0], [-5.77, 2.72, 0.0], [-1.923, 2.72, 0.0], [-9.616, 2.72, 0.0], [-5.77, 1.36, 1.923], [-1.923, 1.36, 1.923], [-9.616, 1.36, 1.923], [-3.846, 0.0, 1.923], [0.0, 0.0, 1.923], [-7.693, 0.0, 1.923], [-3.846, 4.08, 3.846], [0.0, 4.08, 3.846], [-7.693, 4.08, 3.846], [-1.923, 2.72, 3.846], [-9.616, 2.72, 3.846], [-5.77, 2.72, 3.846], [-1.886, 1.359, 5.772], [-9.631, 1.394, 5.841], [-5.796, 1.324, 5.718], [0.012, -0.035, 5.84], [-7.732, -0.001, 5.772], [-3.822, 0.034, 5.718], [-3.846, 4.048, 7.551], [-5.775, 2.747, 7.551], [-7.674, 4.122, 7.725], [-1.945, 2.674, 7.726], [-9.603, 2.735, 7.84], [-11.555, 4.061, 7.84], [-4.03, 5.223, 9.534], [-5.592, 1.567, 9.532], [-7.557, 0.189, 9.571], [-2.065, 1.163, 9.569], [-9.607, 1.37, 9.817], [-11.555, 5.421, 9.819], [-4.81, 3.393, 11.007], [-6.937, 4.51, 11.568], [-2.683, 2.273, 11.569], [-9.452, 2.028, 12.138], [-0.169, 4.757, 12.139], [-6.021, 1.919, 12.339], [-3.598, 4.864, 12.339], [-7.73, 0.605, 13.291], [-1.891, 0.738, 13.292], [-1.854, 3.444, 13.404], [-7.766, 3.338, 13.403], [-10.58, 3.392, 13.724], [-10.579, 0.672, 13.773], [-4.81, 3.391, 13.886], [-4.81, 0.671, 13.959], [-8.966, 4.715, 15.253], [-0.654, 2.068, 15.254], [-0.678, 4.782, 15.355], [-6.573, 2.012, 15.287], [-8.942, 2.0, 15.355], [-3.048, 4.769, 15.288], [-6.482, 4.738, 15.322], [-3.139, 2.043, 15.324], [-10.579, 3.39, 16.796], [-4.81, 3.39, 16.762], [-10.58, 0.671, 16.817], [-4.81, 0.67, 16.805], [-7.711, 3.381, 17.232], [-1.907, 3.4, 17.232], [-7.71, 0.654, 17.212], [-1.91, 0.687, 17.213], [-9.409, 2.028, 18.737], [-3.631, 2.036, 18.701], [-9.396, 4.746, 18.735], [-3.631, 4.751, 18.696], [-5.988, 2.029, 18.696], [-0.224, 2.034, 18.736], [-5.988, 4.745, 18.701], [-0.21, 4.752, 18.738], [-7.69, 3.386, 20.183], [-1.931, 3.393, 20.183], [-7.689, 0.668, 20.175], [-1.933, 0.672, 20.175], [-4.812, 3.391, 20.642], [-10.582, 3.389, 20.665], [-4.812, 0.67, 20.642], [-10.582, 0.67, 20.667], [-6.513, 2.027, 22.102], [-0.754, 2.03, 22.112], [-6.516, 4.75, 22.107], [-0.755, 4.752, 22.109], [-3.107, 2.028, 22.102], [-8.866, 2.027, 22.109], [-3.107, 4.752, 22.102], [-8.869, 4.75, 22.105], [-4.809, 3.388, 23.594], [-10.578, 3.391, 23.597], [-4.81, 0.677, 23.606], [-10.58, 0.662, 23.608], [-1.922, 3.388, 24.051], [-7.688, 3.391, 24.05], [-1.925, 0.673, 24.051], [-7.691, 0.666, 24.05]]}}, {"contact_face": "(010)", "contact_strains_percent": [2.6, -5.3], "area_angstrom2": 62.8, "formula": "Ir40Si78V32", "electron_barrier_eV": 0.6, "hole_barrier_eV": 0.52, "interface_energy_J_per_m2": 0.27, "k_mesh": [6, 2, 1], "largest_force_eV_per_angstrom": 0.071, "relaxation_settled": true, "thickest_mixed_layer_angstrom": 0.0, "contact_atoms": 72, "contact_atoms_over_3.6_angstrom_from_the_semiconductors": 44, "structure_from_the_learned_potential": {"lattice_angstrom": [[0.0, 5.44, 0.0], [-11.539, 0.0, 0.0], [-3.87, 2.704, 40.355]], "species": ["V", "V", "V", "V", "V", "V", "V", "V", "Ir", "Ir", "Ir", "Ir", "Ir", "Ir", "Ir", "Ir", "Si", "Si", "Si", "Si", "Si", "Si", "Si", "Si", "Si", "Si", "Si", "Si", "Si", "Si", "Si", "Si", "Si", "Si", "Si", "Si", "Si", "Si", "Si", "Si", "Si", "Si", "Si", "Si", "Si", "Si", "Si", "Si", "Si", "Si", "Si", "Si", "Si", "Si", "Si", "Si", "Si", "Si", "Si", "Si", "Si", "Si", "Si", "Si", "Si", "Si", "Si", "Si", "Si", "Si", "Si", "Si", "Si", "Si", "Si", "Si", "Si", "Si", "Si", "Si", "Si", "Si", "Si", "Si", "Si", "Si", "Si", "Si", "Si", "Si", "Si", "Si", "Si", "Si", "Ir", "Ir", "Ir", "Ir", "Ir", "Ir", "Ir", "Ir", "V", "V", "V", "V", "V", "V", "V", "V", "Ir", "Ir", "Ir", "Ir", "Ir", "Ir", "Ir", "Ir", "V", "V", "V", "V", "V", "V", "V", "V", "Ir", "Ir", "Ir", "Ir", "Ir", "Ir", "Ir", "Ir", "V", "V", "V", "V", "V", "V", "V", "V", "Ir", "Ir", "Ir", "Ir", "Ir", "Ir", "Ir", "Ir"], "cartesian_positions_angstrom": [[-1.906, 1.886, -15.058], [-7.679, 4.932, -15.059], [-4.748, 1.901, -15.016], [-10.614, 1.903, -15.014], [-10.512, 4.92, -15.016], [-4.85, 4.921, -15.015], [-1.909, 4.915, -14.981], [-7.681, 1.908, -14.979], [-3.348, 3.415, -13.32], [-0.478, 3.416, -13.314], [-9.118, 3.404, -13.31], [-6.247, 3.405, -13.31], [-6.226, 0.671, -13.17], [-3.367, 0.711, -13.169], [-0.455, 0.711, -13.169], [-9.135, 0.67, -13.171], [-1.914, 2.144, -11.838], [-7.681, 4.678, -11.836], [-4.931, 2.117, -11.787], [-4.659, 4.698, -11.789], [-10.701, 4.7, -11.787], [-10.429, 2.115, -11.786], [-1.914, 1.222, -9.662], [-7.683, 0.158, -9.661], [-9.694, 1.462, -9.585], [-5.672, 1.464, -9.587], [-3.926, 5.359, -9.587], [-11.442, 5.358, -9.589], [-1.916, 2.645, -7.733], [-7.686, 4.173, -7.734], [-9.592, 2.784, -7.668], [-5.781, 2.784, -7.669], [-3.821, 4.034, -7.672], [-0.011, 4.034, -7.672], [-1.919, 1.353, -5.769], [-9.609, 1.368, -5.777], [-5.768, 1.369, -5.778], [-0.001, -0.001, -5.773], [-7.689, 0.015, -5.764], [-3.84, -0.001, -5.773], [0.0, 4.08, -3.846], [-7.693, 4.08, -3.846], [-3.846, 4.08, -3.846], [-9.616, 2.72, -3.846], [-5.77, 2.72, -3.846], [-1.923, 2.72, -3.846], [-9.616, 1.36, -1.923], [-5.77, 1.36, -1.923], [-1.923, 1.36, -1.923], [-7.693, 0.0, -1.923], [-3.846, 0.0, -1.923], [0.0, 0.0, -1.923], [-7.693, 4.08, 0.0], [-3.846, 4.08, 0.0], [0.0, 4.08, 0.0], [-5.77, 2.72, 0.0], [-1.923, 2.72, 0.0], [-9.616, 2.72, 0.0], [-5.77, 1.36, 1.923], [-1.923, 1.36, 1.923], [-9.616, 1.36, 1.923], [-3.846, 0.0, 1.923], [0.0, 0.0, 1.923], [-7.693, 0.0, 1.923], [-3.846, 4.08, 3.846], [0.0, 4.08, 3.846], [-7.693, 4.08, 3.846], [-1.923, 2.72, 3.846], [-9.616, 2.72, 3.846], [-5.77, 2.72, 3.846], [-1.923, 1.363, 5.774], [-9.623, 1.362, 5.774], [-5.773, 1.348, 5.767], [-0.004, 0.01, 5.767], [-7.693, -0.006, 5.775], [-3.854, -0.006, 5.775], [-3.871, 4.021, 7.668], [-7.682, 4.022, 7.668], [-1.912, 2.772, 7.668], [-9.642, 2.772, 7.667], [-11.545, 4.16, 7.732], [-5.777, 2.634, 7.732], [-2.016, 1.442, 9.582], [-3.766, 5.341, 9.586], [-7.789, 5.343, 9.586], [-9.537, 1.446, 9.584], [-5.776, 1.206, 9.659], [-11.545, 0.138, 9.663], [-2.751, 2.102, 11.779], [-3.033, 4.677, 11.783], [-8.521, 4.676, 11.783], [-8.804, 2.103, 11.784], [-5.778, 2.133, 11.834], [-11.546, 4.647, 11.835], [-1.465, 0.648, 13.158], [-4.325, 0.694, 13.157], [-7.235, 0.696, 13.158], [-10.094, 0.648, 13.161], [-1.445, 3.383, 13.317], [-4.343, 3.399, 13.32], [-7.214, 3.399, 13.32], [-10.114, 3.382, 13.322], [-5.778, 4.901, 14.975], [-11.55, 1.881, 14.974], [-2.845, 4.906, 15.008], [-2.943, 1.877, 15.008], [-8.713, 4.907, 15.009], [-8.613, 1.877, 15.009], [-5.776, 1.864, 15.048], [-11.55, 4.918, 15.051], [-4.337, 3.4, 16.569], [-7.222, 3.4, 16.568], [-10.107, 3.383, 16.567], [-1.454, 3.383, 16.569], [-4.335, 0.672, 16.922], [-7.221, 0.672, 16.922], [-10.105, 0.672, 16.923], [-1.452, 0.672, 16.923], [-5.779, 4.548, 18.458], [-8.664, 4.55, 18.459], [-11.548, 4.55, 18.457], [-2.894, 4.549, 18.46], [-5.78, 2.236, 18.457], [-8.664, 2.236, 18.46], [-11.549, 2.237, 18.458], [-2.896, 2.236, 18.461], [-4.339, 0.672, 19.966], [-7.222, 0.672, 19.966], [-10.108, 0.674, 19.966], [-1.452, 0.673, 19.966], [-4.337, 3.392, 20.377], [-7.22, 3.392, 20.377], [-10.105, 3.394, 20.376], [-1.45, 3.394, 20.376], [-5.78, 1.831, 21.886], [-8.664, 1.832, 21.884], [-11.549, 1.832, 21.885], [-2.894, 1.832, 21.883], [-5.781, 4.956, 21.888], [-8.663, 4.956, 21.884], [-11.549, 4.957, 21.884], [-2.896, 4.956, 21.883], [-4.337, 3.393, 23.426], [-7.225, 3.393, 23.427], [-10.108, 3.393, 23.424], [-1.454, 3.394, 23.425], [-4.335, 0.683, 23.77], [-7.221, 0.682, 23.773], [-10.106, 0.665, 23.768], [-1.451, 0.666, 23.768]]}, "structure_relaxed_in_r2scan": {"lattice_angstrom": [[0.0, 5.44, 0.0], [-11.539, 0.0, 0.0], [-3.863, 2.704, 40.336]], "species": ["V", "V", "V", "V", "V", "V", "V", "V", "Ir", "Ir", "Ir", "Ir", "Ir", "Ir", "Ir", "Ir", "Si", "Si", "Si", "Si", "Si", "Si", "Si", "Si", "Si", "Si", "Si", "Si", "Si", "Si", "Si", "Si", "Si", "Si", "Si", "Si", "Si", "Si", "Si", "Si", "Si", "Si", "Si", "Si", "Si", "Si", "Si", "Si", "Si", "Si", "Si", "Si", "Si", "Si", "Si", "Si", "Si", "Si", "Si", "Si", "Si", "Si", "Si", "Si", "Si", "Si", "Si", "Si", "Si", "Si", "Si", "Si", "Si", "Si", "Si", "Si", "Si", "Si", "Si", "Si", "Si", "Si", "Si", "Si", "Si", "Si", "Si", "Si", "Si", "Si", "Si", "Si", "Si", "Si", "Ir", "Ir", "Ir", "Ir", "Ir", "Ir", "Ir", "Ir", "V", "V", "V", "V", "V", "V", "V", "V", "Ir", "Ir", "Ir", "Ir", "Ir", "Ir", "Ir", "Ir", "V", "V", "V", "V", "V", "V", "V", "V", "Ir", "Ir", "Ir", "Ir", "Ir", "Ir", "Ir", "Ir", "V", "V", "V", "V", "V", "V", "V", "V", "Ir", "Ir", "Ir", "Ir", "Ir", "Ir", "Ir", "Ir"], "cartesian_positions_angstrom": [[-1.913, 1.858, -15.064], [-7.684, 4.954, -15.064], [-4.755, 1.876, -15.011], [-10.618, 1.876, -15.012], [-10.522, 4.936, -15.011], [-4.849, 4.936, -15.011], [-1.914, 4.922, -14.934], [-7.685, 1.891, -14.933], [-3.367, 3.394, -13.311], [-0.464, 3.394, -13.308], [-9.137, 3.419, -13.307], [-6.234, 3.419, -13.306], [-6.22, 0.669, -13.171], [-3.382, 0.704, -13.171], [-0.449, 0.704, -13.17], [-9.151, 0.669, -13.172], [-1.916, 2.122, -11.854], [-7.686, 4.691, -11.853], [-4.997, 2.116, -11.768], [-4.602, 4.694, -11.77], [-10.767, 4.694, -11.769], [-10.373, 2.116, -11.768], [-1.918, 1.222, -9.673], [-7.687, 0.143, -9.669], [-9.696, 1.451, -9.574], [-5.678, 1.45, -9.575], [-3.926, 5.352, -9.574], [-11.448, 5.353, -9.574], [-1.919, 2.627, -7.733], [-7.689, 4.175, -7.73], [-9.591, 2.781, -7.665], [-5.788, 2.779, -7.666], [-3.821, 4.022, -7.665], [-0.018, 4.023, -7.665], [-1.922, 1.349, -5.764], [-9.609, 1.366, -5.775], [-5.772, 1.366, -5.775], [-0.004, -0.003, -5.775], [-7.691, 0.014, -5.764], [-3.838, -0.004, -5.775], [0.0, 4.08, -3.846], [-7.693, 4.08, -3.846], [-3.846, 4.08, -3.846], [-9.616, 2.72, -3.846], [-5.77, 2.72, -3.846], [-1.923, 2.72, -3.846], [-9.616, 1.36, -1.923], [-5.77, 1.36, -1.923], [-1.923, 1.36, -1.923], [-7.693, 0.0, -1.923], [-3.846, 0.0, -1.923], [0.0, 0.0, -1.923], [-7.693, 4.08, 0.0], [-3.846, 4.08, 0.0], [0.0, 4.08, 0.0], [-5.77, 2.72, 0.0], [-1.923, 2.72, 0.0], [-9.616, 2.72, 0.0], [-5.77, 1.36, 1.923], [-1.923, 1.36, 1.923], [-9.616, 1.36, 1.923], [-3.846, 0.0, 1.923], [0.0, 0.0, 1.923], [-7.693, 0.0, 1.923], [-3.846, 4.08, 3.846], [0.0, 4.08, 3.846], [-7.693, 4.08, 3.846], [-1.923, 2.72, 3.846], [-9.616, 2.72, 3.846], [-5.77, 2.72, 3.846], [-1.92, 1.363, 5.774], [-9.623, 1.363, 5.774], [-5.772, 1.345, 5.763], [-0.002, 0.011, 5.765], [-7.689, -0.007, 5.776], [-3.854, -0.007, 5.776], [-3.871, 4.016, 7.664], [-7.675, 4.016, 7.665], [-1.905, 2.774, 7.666], [-9.641, 2.774, 7.665], [-11.542, 4.169, 7.731], [-5.773, 2.622, 7.732], [-2.013, 1.443, 9.573], [-3.766, 5.346, 9.573], [-7.782, 5.345, 9.574], [-9.536, 1.442, 9.573], [-5.775, 1.214, 9.67], [-11.544, 0.134, 9.671], [-2.694, 2.104, 11.768], [-3.089, 4.68, 11.767], [-8.464, 4.68, 11.767], [-8.859, 2.104, 11.768], [-5.777, 2.108, 11.853], [-11.546, 4.676, 11.853], [-1.474, 0.654, 13.169], [-4.311, 0.69, 13.169], [-7.243, 0.69, 13.169], [-10.08, 0.654, 13.169], [-1.459, 3.404, 13.309], [-4.326, 3.38, 13.308], [-7.229, 3.38, 13.309], [-10.096, 3.404, 13.309], [-5.777, 4.908, 14.933], [-11.548, 1.876, 14.933], [-2.845, 4.923, 15.01], [-2.94, 1.861, 15.01], [-8.709, 4.923, 15.01], [-8.615, 1.86, 15.01], [-5.776, 1.843, 15.061], [-11.547, 4.941, 15.062], [-4.338, 3.407, 16.542], [-7.217, 3.407, 16.541], [-10.107, 3.376, 16.541], [-1.448, 3.376, 16.542], [-4.334, 0.679, 16.917], [-7.221, 0.679, 16.916], [-10.103, 0.664, 16.916], [-1.452, 0.664, 16.917], [-5.778, 4.536, 18.453], [-8.663, 4.536, 18.448], [-11.547, 4.534, 18.445], [-2.893, 4.536, 18.449], [-5.778, 2.248, 18.445], [-8.662, 2.247, 18.448], [-11.547, 2.246, 18.454], [-2.894, 2.247, 18.449], [-4.337, 0.672, 19.956], [-7.219, 0.672, 19.956], [-10.106, 0.671, 19.956], [-1.449, 0.671, 19.956], [-4.337, 3.391, 20.378], [-7.219, 3.391, 20.378], [-10.106, 3.391, 20.378], [-1.45, 3.391, 20.378], [-5.778, 1.816, 21.881], [-8.663, 1.816, 21.886], [-11.548, 1.814, 21.888], [-2.892, 1.816, 21.885], [-5.779, 4.968, 21.889], [-8.662, 4.966, 21.885], [-11.548, 4.966, 21.88], [-2.893, 4.966, 21.885], [-4.333, 3.399, 23.417], [-7.222, 3.399, 23.419], [-10.104, 3.383, 23.417], [-1.452, 3.383, 23.418], [-4.338, 0.687, 23.79], [-7.218, 0.687, 23.793], [-10.108, 0.655, 23.79], [-1.448, 0.655, 23.791]]}}], "notes_on_the_results": {"notes": ["at hole barriers under 0.25 eV the Fermi level is inside r²SCAN's own valence band, whose holes may hold the barrier up", "the search could add or remove atoms at the chemical potentials given, as if from a reservoir, and the interface energy includes what that gained; had the two crystals been their only source, with pure elements left over, the same cells would give 0.97 J/m², or less if those elements reacted in turn"]}, "run_times": ["structure search with the learned potential PET-MAD, 5 runs (150 to 261 atoms): 459 to 1,232 s each on 16 vCPUs (AMD EPYC, Intel Xeon).", "r²SCAN relaxation in our DFT code, 2 runs (150 to 151 atoms): 293 to 327 s each on 16 vCPUs (Intel Xeon).", "r²SCAN single point in our DFT code (151 atoms): 681 s on 16 vCPUs (AMD EPYC).", "r²SCAN single point in our DFT code (150 atoms): 144 s on 16 vCPUs (AMD EPYC)."]}